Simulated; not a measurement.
{"formula": "Al2Ge2O7", "space_group": "C2/c", "property": "core-level shift in X-ray photoemission", "of": {"line": "O 1s", "reference": "IrO₂, in space group 136"}, "method": {"name": "r²SCAN without spin–orbit coupling, with a core electron taken out of one atom in a supercell of 88 atoms, and the valence electrons relaxed (ΔSCF). Our own script subtracts the reference crystal's result", "program": "VASP 6.6.1, with our DFT code and pydefect 0.10.1 for a charged supercell's images", "known_error": "In our tests on 16 lines of oxides with a gap, 11 shifts were 0.4 to 1.5 eV above the measured ones, by 1.1 on average, and the others, which were Ti's and those of the narrow-gap Bi₂O₂Se, were up to 0.8 below them."}, "notes": ["The hole leaves the supercell charged. The screening part includes a correction of +0.69 eV for its periodic images, with the electrons' permittivity of 2.9 to 3.0 that our DFT code gives in r²SCAN.", "Counted from the valence band's top, as the known error's measurements of such crystals are too, a shift tells as much of that top as of the atom's charge. Counted from the Fermi level, as most spectra are, the line would lie higher by up to that top's real distance from the conduction band. The top is r²SCAN's, whose error differs between kinds of state, so a small shift between two crystals with unlike tops may be the functional's.", "The sites of O are numbered as the structure lists them, and a value without a site is the mean over its atoms.", "A positive shift is a higher binding energy than the reference's. The initial-state part is from the level's depth in the ground state, and the screening part is positive where the hole is screened less well than in the reference. Satellites, vibrations and surfaces are left out.", "The level's depth is from the crystal's own cell, and the screening part from two runs of the supercell with the same settings, with the hole and without. There the hole's atom is a species of its own, and the others may have softer PAW files.", "The reference was calculated at its measured structure.", "The remaining notes are on the crystal's structure and ground state.", "The gap in r²SCAN is typically 20 to 30% too narrow, by our tests."], "structure": {"cell": {"a": 7.159, "b": 7.742, "c": 9.716, "beta": 110.5}, "sites": [["Al", "8f", 0.1706, 0.0769, 0.4788], ["Ge", "8f", 0.2406, 0.2518, 0.7945], ["O", "4e", 0, 0.6657, 0.25], ["O", "8f", 0.1008, 0.0831, 0.1026], ["O", "8f", 0.2111, 0.2723, 0.3714], ["O", "8f", 0.2135, 0.4314, 0.1016]], "relaxed_in": "r²SCAN", "starting_structure": "a measured one from the Crystallography Open Database"}, "values": {"binding_energy_from_the_valence_band_top_eV": 529.07, "binding_energy_shift_eV": -0.93, "initial_state_part_eV": -3.5, "screening_part_eV": 2.57, "binding_energy_from_the_valence_band_top_by_site_eV": {"O1": 529.02, "O2": 529.39, "O3": 529.42, "O4": 528.42}, "binding_energy_shift_by_site_eV": {"O1": -0.98, "O2": -0.61, "O3": -0.58, "O4": -1.58}, "initial_state_part_by_site_eV": {"O1": -3.36, "O2": -3.25, "O3": -3.18, "O4": -4.14}, "screening_part_by_site_eV": {"O1": 2.38, "O2": 2.64, "O3": 2.61, "O4": 2.56}, "counted_from": "the valence band's top", "reference_counted_from": "the Fermi level"}, "ground_state": {"method": "r²SCAN", "program": "our DFT code", "energy_above_hull_meV_per_atom": 28, "magnetic_order": "none"}, "run_times": {"this_property": ["Our DFT code, r²SCAN DFPT permittivity and Born charges with their ground state (22 atoms, 45 k-points, 45-point k-mesh for the density and further k-points of its own for the field's response): 11 s on 16 vCPUs (AMD EPYC).", "pydefect, image-charge correction: 1 s on 4 vCPUs (AMD EPYC).", "Its runs, timed or not, include those on its reference."]}}